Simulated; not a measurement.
{"formula": "LiScPdAl", "space_group": "F-43m", "property": "Bader charges", "method": {"name": "r²SCAN, with Bader's analysis of the density", "program": "our DFT code", "known_error": "In our tests on over 100 crystals, our DFT code's and VASP's mean charges of an element differed by 0.01 e in the median, and by about 0.3 e at most, in perchlorates, where our DFT code's match a calculation with all the electrons."}, "notes": ["A Bader charge is not an oxidation state: in a salt it's usually smaller, and in an alloy it also counts how the atoms share the space.", "Our own script averages the atoms' charges, and gives any maximum of the density on a bond between two like atoms of a non-metal or metalloid to those atoms.", "Electrons between the atoms, as in an electride, count as an atom's unless the density has a maximum there."], "values": {"mean_charges_e": {"Li": 0.82, "Sc": 1.52, "Pd": -2.62, "Al": 0.28}, "mean_basin_volumes_Å3": {"Li": 3.4, "Sc": 11.7, "Pd": 31.4, "Al": 17.5}}, "structure": {"cell": {"a": 6.347}, "sites": [["Li", "4a", 0, 0, 0], ["Sc", "4c", 0.25, 0.25, 0.25], ["Pd", "4b", 0.5, 0.5, 0.5], ["Al", "4d", 0.75, 0.75, 0.75]], "relaxed_in": "r²SCAN", "starting_structure": "a calculated one from the Open Quantum Materials Database"}, "ground_state": {"method": "r²SCAN", "program": "our DFT code", "energy_above_hull_meV_per_atom": 0, "magnetic_order": "none"}, "run_times": {"this_property": ["Our DFT code, r²SCAN single point with Bader charges (4 atoms, 15×15×15 k-mesh): 11 s on 4 vCPUs (Intel Xeon)."]}}